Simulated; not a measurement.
{"subject": "InGaZnO₄ with H on 1% of the O sites (4.9×10²⁰ cm⁻³)", "series": ["Dopants on 1% of the O sites of InGaZnO₄ (4.9×10²⁰ cm⁻³)", "H on O in InGaZnO₄"], "host": {"name": "InGaZnO₄", "space_group": "R3m", "conventional_vectors_ang": {"a": [-1.655, 2.867, 0.0], "b": [3.311, 0.0, 0.0], "c": [0.0, 0.0, -25.765]}, "about": "Its lattice was relaxed beforehand in our DFT code, with r²SCAN. It's a crystal with its Ga and Zn in separate layers. Real IGZO has those mixed, and in transistors is mostly amorphous.", "conduction_edge_at": "Γ", "valence_edge_at": "0.33 of the way from Γ to Z"}, "cell": {"about": "One neutral dopant in a periodic cell with the undoped lattice, so the dopants form an ordered array, all of them substitutional, with no pairs, clusters or compensating defects. It doesn't show whether so much can be dissolved, or how much of it would be active in a real sample. In particular, one neutral dopant can't form a negative DX centre by taking another's electron.", "formula": "Zn25In25Ga25O99H", "nearest_dopants_apart_ang": 12.8, "vectors_ang": [[0.0, -9.557, -8.588], [8.277, -4.779, 8.588], [-8.277, -4.779, 8.588]]}, "structure": {"method": "r²SCAN in VASP 6.6.1 (our patched build), on a k-mesh of 3×3×3, through Γ, with our own optimiser. PBEsol first relaxed 14 starts with no symmetry in a cell of 63 atoms: the dopant on each of the 4 distinct sites, and on the best one or two, with its neighbours moved out or in, with a bond broken in either of two ways, and shaken. r²SCAN then relaxed the lowest few there, each with the symmetry that it nearly had, and the best once more with no symmetry and a bond stretched. The lowest, and up to three others that might be lower at this concentration, were then relaxed in this cell. A form with less symmetry is taken only if it's lower by about 0.03 eV. In r²SCAN, a dopant whose valence differs from the replaced atom's began with a moment, and unless one is given lost it, or was lower without it. A hybrid's own relaxation, which wasn't run, might trap a carrier that this leaves free.", "site": "O 3a, beside 1 Ga and 3 Zn", "point_group": "3m", "keeps_the_site's_symmetry": true, "dopant's_move_ang": 0.39, "bonds_ang": ["Zn 1.900", "Zn 1.900", "Zn 1.900", "Ga 2.695"], "the_replaced_atom's_bonds_ang": ["Ga 1.971", "Zn 1.993", "Zn 1.993", "Zn 1.993"], "atoms_near_the_dopant_ang": ["H 0.000 0.000 0.000", "Zn -1.638 0.946 -0.181", "Zn 1.638 0.946 -0.181", "Zn 0.000 -1.891 -0.181", "Ga 0.000 0.000 2.695", "O -1.552 0.896 2.221", "O 1.552 0.896 2.221", "O 0.000 -1.792 2.221", "O -1.649 0.952 -2.141", "O 1.649 0.952 -2.141", "O 0.000 -1.904 -2.141", "In 0.000 0.000 -3.227", "O 3.279 0.001 0.383", "O -3.280 0.001 0.383", "O -1.639 -2.840 0.383", "O 1.639 -2.840 0.383", "O 1.640 2.840 0.383", "O -1.641 2.840 0.383", "Zn 0.000 3.830 -0.187", "Zn -3.317 -1.915 -0.187", "Zn 3.317 -1.915 -0.187", "Ga 3.287 -0.008 2.360", "Ga -3.287 -0.008 2.360", "Ga -1.651 -2.842 2.360", "Ga 1.651 -2.842 2.360", "Ga 1.636 2.851 2.359", "Ga -1.636 2.851 2.359"]}, "lattice_strain": {"method": "r²SCAN in VASP 6.6.1 (our patched build): the doped cell's stress, less the undoped cell's and corrected for the plane waves' cutoff and the forces left on its atoms, over the host's stiffness. This is the strain that would free the cell, to first order, averaged over the dopant's orientations. It includes the free carriers' own effect. The bands below are at the undoped lattice, and the gap's further change is the undoped host's under this strain, in r²SCAN.", "known_error": "Against measured lattices, for 17 dopants in Si, Ge, diamond, GaAs, GaSb and two oxides, the median error in the strain over the dopants' density was 0.25 Å³, or 9%, with every sign right, which passed our check. In those oxides, Nb's in SrTiO₃ was 1% too large, and Sn's in In₂O₃ 37% too small. It has no layered host.", "mean_linear_strain_percent": 0.058, "by_axis_percent": {"across c": -0.031, "along c": 0.236}, "linear_strain_over_the_dopants'_density_ang3": 1.18, "gap's_further_change_eV": -0.011}, "bands": {"method": "Each method is a self-consistent run in VASP 6.6.1 (our patched build) on the structure above, with a Gaussian smearing of 0.08 eV and no spin–orbit coupling. Our own script unfolds its orbitals by projecting them on the host's Bloch states. A doped cell's band edge is where most of the weight of the host's edge state has gone, so the dopant's own states may lie in the gap beyond it. Where the dopant splits degenerate states, an edge or valley is the mean of those that fold onto one k-point of the cell. Changes are from the same cell with no dopant, and an edge's own shift is against the mean potential at the cores of the host's atoms beyond the dopant's neighbours. A share on an atom is that of the weight within all the atoms' spheres. Carriers count as free where over half of their orbital (or 35%, if that gives a whole number of them) lies on the host's few states nearest the edge, or nearly all on its nearest dozen, and the edge itself holds some. Two filled orbitals that share one such state evenly count as one. The plane waves reach 430 eV, with the PAW files Ga_d_GW, H_GW, In_d_GW, O_GW and Zn_GW. The undoped host's Fermi surface for that many carriers comes from fine k-meshes of its primitive cell, in the same method, at 0 K, and gives the rigid bands' values. The unfolded band's shift and slope at one pair of k-points then give the values with the dopant, and those with the same carriers in a uniform background in its place. Those points lie away from the array's Bragg planes, on HSE06's surface for the nearest of 0.5, 1, 2 or 3 carriers in the cell. An ordered array also slows an orbital just by mixing in the host's states that it folds nearby, as a random alloy wouldn't. So the slope is divided by that which the same mixture of up to 14 of the nearest would have in the rigid bands. The Fermi level and the edges keep the array's repulsion between those states, except among nearly level ones, whose mean is taken. The optical mass is ne²/ε₀ωp², with ωp unscreened, so a measured plasma edge lies lower by about √ε∞. It has no enhancement by phonons. None of these functionals has the carriers' dynamical screening, which narrows a real doped crystal's gap, and only the hybrid has part of their exchange. The absorption edge is the lowest vertical transition that the carriers don't block, whether or not it's allowed, with no excitons or band tails. The band that holds no carriers is taken to shift as its edge does. The array folds host states near the conduction edge onto each other, and the dopant's self-consistent potential mixes them. The scattering potential is the root-mean-square matrix element between those that first become nearly level, about 0.80 eV from the edge and 0.50 Å⁻¹ apart, times the cell's volume. Where a second band is nearly level at the same wavevector, the mean includes the element with it too, which may be zero by symmetry. In the Born approximation the rate of scattering between them goes as its square. It isn't a mobility, and says nothing of scattering between other states. It's left out where the dopant mixes them strongly with further levels.", "known_error": "The masses missed our check against measured plasma energies: for 10 pairs of host and dopant, HSE06's median error was 32%, and the meta-GGAs' 19 to 34%. In HSE06, Mo in In₂O₃ got no mass, and counts as a miss. P in Ge was within 1%, Sn in In₂O₃ about 10% too light, C in GaAs 45% too heavy, and Nb in SrTiO₃ 65% too light. Two labs' masses for Al in ZnO themselves differ by a factor of 1.8. The rise of the absorption edge, or of the Fermi level over the valence edge, missed our check: for 10 donors in oxides and GaN, HSE06's was always above the measured one, by a median of 0.24 eV, or 82%, and the meta-GGAs' by 0.23 to 0.29 eV. It had the right order in 39 of the 41 pairs of one lab's samples that differ by over 0.05 eV. The gap's narrowing by carriers missed our check: for Si in β-Ga₂O₃ and Zn in GaAs, HSE06 gave only about 12% of that inferred from measurements, and the meta-GGAs about 5%. In our tests on F in ZnO and Al in Si, a cutoff of 620 eV with finer grids moved the meta-GGAs' change of gap, Fermi level and mass by at most 1%. For Al in 54 atoms of Si, a finer k-mesh moved HSE06's by 3%, 1% and under 1%. The array's shape matters. For 147 dopants in two shapes of cell, scaled to one concentration, r²SCAN's change of gap differed by a median of 0.012 eV (28% of it), and for one in ten by over 0.04 eV, or more than its own size. Between two shapes of cell, for 120 donors and acceptors in r²SCAN, the dopant's effect on the Fermi level differed by a median of 0.006 eV (2% of its depth), and for one in ten by over 0.04 eV (9%). Its effect on the mass differed by under 4% of the mass for nine in ten.", "r²SCAN, a meta-GGA": {"k_mesh": "3×3×3, through Γ", "spin": "It was run without spin.", "outcome": "Each dopant gives 1 free electron to the host's conduction band, or 4.9×10²⁰ cm⁻³.", "undoped_gap_eV": 1.749, "gap_change_eV": 0.087, "conduction_edge": {"shift_eV": 0.062, "weight_kept_percent": 96, "on_the_dopant_percent": 0.9}, "valence_edge": {"shift_eV": -0.026, "weight_kept_percent": 88, "on_the_dopant_percent": 0.0}, "free_electrons": {"with_the_dopant": {"fermi_level_above_the_conduction_edge_eV": 0.721, "fermi_level_above_the_valence_edge_eV": 2.557, "absorption_edge's_rise_eV": 0.81, "optical_mass_in_electron_masses": 0.38, "unscreened_plasma_energy_eV": 1.33}, "undoped_in_a_uniform_background": {"gap_change_eV": -0.001, "fermi_level_above_the_conduction_edge_eV": 0.789, "absorption_edge's_rise_eV": 0.791, "optical_mass_in_electron_masses": 0.353, "unscreened_plasma_energy_eV": 1.38}, "undoped_with_rigid_bands": {"fermi_level_above_the_conduction_edge_eV": 0.788, "absorption_edge's_rise_eV": 0.79, "optical_mass_in_electron_masses": 0.354, "optical_mass_by_axis": {"across c": 0.354, "along c": 0.354}, "unscreened_plasma_energy_eV": 1.38, "states_at_the_fermi_level_per_eV_cm3": 1.1e+21}}, "band_at_the_fermi_surface": {"slope_over_the_undoped_band's": 0.93, "with_only_the_seven_nearest_put_down_to_the_array": 0.93, "with_the_array's_own_slowing": 0.92, "weight_kept_percent": 96, "on_the_dopant_percent": 0.3, "on_the_replaced_atom_when_undoped_percent": 0.5}, "scattering_potential_for_electrons_eV_ang3": 120.0}, "TASK, a meta-GGA made for band gaps": {"k_mesh": "3×3×3, through Γ", "spin": "It was run without spin.", "outcome": "Each dopant gives 1 free electron to the host's conduction band, or 4.9×10²⁰ cm⁻³.", "undoped_gap_eV": 2.669, "gap_change_eV": 0.054, "conduction_edge": {"shift_eV": 0.023, "weight_kept_percent": 98, "on_the_dopant_percent": 0.6}, "valence_edge": {"shift_eV": -0.031, "weight_kept_percent": 89, "on_the_dopant_percent": 0.0}, "free_electrons": {"with_the_dopant": {"fermi_level_above_the_conduction_edge_eV": 0.661, "fermi_level_above_the_valence_edge_eV": 3.384, "absorption_edge's_rise_eV": 0.717, "optical_mass_in_electron_masses": 0.395, "unscreened_plasma_energy_eV": 1.31}, "undoped_in_a_uniform_background": {"gap_change_eV": -0.011, "fermi_level_above_the_conduction_edge_eV": 0.718, "absorption_edge's_rise_eV": 0.709, "optical_mass_in_electron_masses": 0.367, "unscreened_plasma_energy_eV": 1.36}, "undoped_with_rigid_bands": {"fermi_level_above_the_conduction_edge_eV": 0.714, "absorption_edge's_rise_eV": 0.716, "optical_mass_in_electron_masses": 0.369, "optical_mass_by_axis": {"across c": 0.366, "along c": 0.375}, "unscreened_plasma_energy_eV": 1.35, "states_at_the_fermi_level_per_eV_cm3": 1.2e+21}}, "band_at_the_fermi_surface": {"slope_over_the_undoped_band's": 0.93, "with_only_the_seven_nearest_put_down_to_the_array": 0.93, "with_the_array's_own_slowing": 0.92, "weight_kept_percent": 96, "on_the_dopant_percent": 0.3, "on_the_replaced_atom_when_undoped_percent": 0.4}, "scattering_potential_for_electrons_eV_ang3": 110.0}, "LAK, a meta-GGA made for gaps and bonding": {"k_mesh": "3×3×3, through Γ", "spin": "It was run without spin.", "outcome": "Each dopant gives 1 free electron to the host's conduction band, or 4.9×10²⁰ cm⁻³.", "undoped_gap_eV": 1.98, "gap_change_eV": 0.085, "conduction_edge": {"shift_eV": 0.058, "weight_kept_percent": 97, "on_the_dopant_percent": 0.8}, "valence_edge": {"shift_eV": -0.026, "weight_kept_percent": 88, "on_the_dopant_percent": 0.0}, "free_electrons": {"with_the_dopant": {"fermi_level_above_the_conduction_edge_eV": 0.702, "fermi_level_above_the_valence_edge_eV": 2.766, "absorption_edge's_rise_eV": 0.788, "optical_mass_in_electron_masses": 0.384, "unscreened_plasma_energy_eV": 1.33}, "undoped_in_a_uniform_background": {"gap_change_eV": 0.006, "fermi_level_above_the_conduction_edge_eV": 0.763, "absorption_edge's_rise_eV": 0.771, "optical_mass_in_electron_masses": 0.358, "unscreened_plasma_energy_eV": 1.37}, "undoped_with_rigid_bands": {"fermi_level_above_the_conduction_edge_eV": 0.762, "absorption_edge's_rise_eV": 0.764, "optical_mass_in_electron_masses": 0.359, "optical_mass_by_axis": {"across c": 0.357, "along c": 0.361}, "unscreened_plasma_energy_eV": 1.37, "states_at_the_fermi_level_per_eV_cm3": 1.2e+21}}, "band_at_the_fermi_surface": {"slope_over_the_undoped_band's": 0.93, "with_only_the_seven_nearest_put_down_to_the_array": 0.93, "with_the_array's_own_slowing": 0.92, "weight_kept_percent": 96, "on_the_dopant_percent": 0.3, "on_the_replaced_atom_when_undoped_percent": 0.4}, "scattering_potential_for_electrons_eV_ang3": 110.0}, "no_result": {"HSE06": "It wasn't run in this cell."}, "agreement": "The methods agree on the number of free carriers. At the undoped lattice the gap widens in r²SCAN, TASK and LAK. Against the rigid bands', the optical mass changes by no more than 8% in r²SCAN, TASK and LAK."}, "run_times": ["PBEsol relaxation of a doped cell in VASP, 14 runs (63 atoms): 305 to 868 s each on 8 vCPUs (AMD EPYC, Intel Xeon).", "r²SCAN relaxation of a doped cell in VASP, 10 runs (63 to 175 atoms): 1,024 to 15,383 s each on 32 vCPUs (AMD EPYC, Intel Xeon).", "r²SCAN bands of the doped cell in VASP (175 atoms): 3,774 s on 32 vCPUs (Intel Xeon).", "r²SCAN bands of the undoped cell in VASP (175 atoms): 2,347 s on 32 vCPUs (AMD EPYC).", "r²SCAN bands of the undoped cell with carriers in a uniform background in VASP (175 atoms): 4,016 s on 32 vCPUs (Intel Xeon).", "TASK bands of the doped cell in VASP (175 atoms): 10,166 s on 32 vCPUs (AMD EPYC).", "TASK bands of the undoped cell in VASP (175 atoms): 14,621 s on 32 vCPUs (AMD EPYC).", "TASK bands of the undoped cell with carriers in a uniform background in VASP (175 atoms): 7,512 s on 32 vCPUs (AMD EPYC).", "LAK bands of the doped cell in VASP (175 atoms): 4,530 s on 32 vCPUs (Intel Xeon).", "LAK bands of the undoped cell in VASP (175 atoms): 4,769 s on 32 vCPUs (AMD EPYC).", "LAK bands of the undoped cell with carriers in a uniform background in VASP (175 atoms): 3,983 s on 32 vCPUs (AMD EPYC).", "r²SCAN stress of the doped cell in VASP (175 atoms): 6,493 s on 32 vCPUs (AMD EPYC).", "r²SCAN stress of the undoped cell in VASP (175 atoms): 6,287 s on 32 vCPUs (AMD EPYC)."]}